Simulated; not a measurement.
{"formula": "C14H18MgO", "space_group": "C2/c", "property": "relaxed structure and formation energy", "method": {"name": "r²SCAN+rVV10", "program": "dft", "known_error": "On molecular and organic crystals with hydrogen in our tests, none with a Hubbard U, it put 14 formation energies 0.1 eV per atom below their measured enthalpies, and made volumes 5% too small, on average. Its competing phases and elements may have used any of our builds. Put on one zero, their energies agreed within 0.13 meV per atom in nine of ten, but about one magnetic run in fifty ended in another state."}, "notes": ["The hull is built from a list of measured and predicted phases of these elements, in the same method. Most of those were relaxed by a learned potential and then loosely by DFT, which in a few left the potential's cell as it was.", "The formation energy leaves out zero-point energy, which matters with so much hydrogen.", "The cohesive energy is relative to free atoms, and not to free molecules.", "An organic compound can lie far above the hull and still keep, since its bonds change only over high barriers.", "The groups are judged by their atoms' distances, and leave out bonds to metals.", "A label such as H1 counts that element's sites, in the structure's order.", "The formation energy is relative to hcp Mg, H₂ molecules, graphite and O₂ molecules.", "Our list of phases has no other structure of this formula, so none was compared.", "In a crystal of molecules, the gap in r²SCAN+rVV10 was typically 35 to 45% narrower than by G₀W₀ in our tests."], "structure": {"cell": {"a": 12.16, "b": 9.532, "c": 11.138, "beta": 118.15}, "sites": [["Mg", "4e", 0, 0.1407, 0.25], ["H", "8f", 0.0233, 0.4048, 0.4418], ["H", "8f", 0.0412, 0.3263, 0.6563], ["H", "8f", 0.0672, 0.0766, 0.5887], ["H", "8f", 0.1117, 0.3913, 0.8931], ["H", "8f", 0.1286, 0.4421, 0.1948], ["H", "8f", 0.1307, 0.1476, 0.8462], ["H", "8f", 0.1498, 0.1861, 0.0902], ["H", "8f", 0.2488, 0.0717, 0.507], ["H", "8f", 0.26, 0.2778, 0.3476], ["C", "8f", 0.0123, 0.4064, 0.8239], ["C", "8f", 0.0284, 0.4472, 0.1609], ["C", "8f", 0.1178, 0.0117, 0.6777], ["C", "8f", 0.1513, 0.0491, 0.8132], ["C", "8f", 0.1593, 0.1277, 0.1779], ["C", "8f", 0.2124, 0.0673, 0.3978], ["C", "8f", 0.2189, 0.1754, 0.3144], ["O", "4e", 0, 0.3592, 0.25]], "relaxed_in": "r²SCAN+rVV10", "before_relaxation": {"source": "a measured one from the Crystallography Open Database", "space_group": "C2/c", "cell": {"a": 12.414, "b": 9.855, "c": 11.556, "beta": 116.72}, "sites": [["Mg", "4e", 0, 0.1431, 0.25], ["H", "8f", 0.023, 0.4, 0.424], ["H", "8f", 0.035, 0.342, 0.657], ["H", "8f", 0.08, 0.064, 0.609], ["H", "8f", 0.101, 0.394, 0.876], ["H", "8f", 0.115, 0.447, 0.182], ["H", "8f", 0.133, 0.131, 0.837], ["H", "8f", 0.167, 0.183, 0.117], ["H", "8f", 0.242, 0.091, 0.48], ["H", "8f", 0.245, 0.264, 0.334], ["C", "8f", 0.0126, 0.4145, 0.8227], ["C", "8f", 0.0267, 0.4448, 0.1627], ["C", "8f", 0.1207, 0.0057, 0.6826], ["C", "8f", 0.1494, 0.044, 0.8115], ["C", "8f", 0.1622, 0.128, 0.1832], ["C", "8f", 0.2058, 0.0692, 0.3902], ["C", "8f", 0.2155, 0.1733, 0.3144], ["O", "4e", 0, 0.3554, 0.25]]}}, "values": {"formation_energy_eV_per_atom": -0.117, "energy_above_hull_meV_per_atom": 232, "cohesive_energy_eV_per_atom": 4.66, "band_gap_eV": 4.29, "gap_is_direct": false, "least_direct_gap_eV": 4.34, "density_g_per_cm3": 1.32, "volume_Å3_per_atom": 8.37, "magnetic_order": "none", "covalent_groups_of_non_metals_per_formula_unit": {"C4H8O": 1, "C5H5": 2}, "dimensions_of_bonding": 0, "is_polar": false, "nearest_neighbours_Å": {"H–C": 1.08, "C–O": 1.46, "Mg–O": 2.08}, "neighbours": {"Mg": "1 O at 2.08 Å and 10 C (4 at 2.42, 4 at 2.43 and 2 at 2.44 Å)", "H1, H2, H3, H4, H5, H6, H7, H8 and H9": "1 C at 1.08 to 1.09 Å", "C1": "2 H at 1.09 Å (109° apart) and 2 C at 1.52 and 1.53 Å (C–C–C 102°)", "C2": "2 H at 1.09 Å (110° apart), 1 O at 1.46 Å and 1 C at 1.52 Å (O–C–C 105°)", "C3, C4, C5, C6 and C7": "1 H at 1.08 Å, 2 C at 1.41 to 1.42 Å (C–C–C 108°) and 1 Mg at 2.42 to 2.44 Å", "O": "2 C at 1.46 Å (110° apart) and 1 Mg at 2.08 Å"}, "lowest_mixture_of_other_formulas": [{"formula": "CH4", "space_group": "I-43m", "share_of_atoms": 0.662, "formation_energy_eV_per_atom": -0.258, "structure_is_from": "the Materials Project"}, {"formula": "C", "share_of_atoms": 0.279}, {"formula": "MgO", "space_group": "Fm-3m", "share_of_atoms": 0.059, "formation_energy_eV_per_atom": -3.026, "structure_is_from": "the Materials Project"}], "energy_above_that_mixture_meV_per_atom": 232}, "measured": ["Measured at 193 K: a = 12.414 Å, b = 9.855 Å, c = 11.556 Å and β = 116.72° (Kim et al., Inorganic chemistry, 2007; COD 4339018). The relaxed volume is 9.9% smaller. In the measured cell, the relaxed fractional coordinates put every atom but H within 0.10 Å of its measured place, and every H within 0.35 Å. A measured place of H is often rough, above all where it was found with X-rays, which hardly see H and put it too near the atom that it is bonded to.", "Measured: volume 9.29 Å³/atom (193 K, diffraction)."], "notes_on_the_results": {"notes": ["DFT reaches this structure both by itself and after a learned potential has taken the relaxation's first steps. No distortion of lower symmetry was looked for, except any that an order of spins or orbitals brings, so the crystal may be unstable against one.", "Its volume ends 10% smaller than in the measured structure from which it began. The calculation leaves out thermal and zero-point expansion.", "The strongest bonds, judged by their lengths, form separate MgH₁₈C₁₄O groups, and the shortest contact between those is H–H at 2.20 Å. Between atoms other than H it is C–C at 3.46 Å.", "No moments survive from a start with parallel spins.", "The band gap is indirect, from the zone-boundary point k = (1, 0, 0) to Γ. The least direct gap lies at a point near k = (0, 0.25, 0). Here k is in the reciprocal axes of the conventional cell."]}, "run_times": {"relaxation_and_ground_state": ["The learned potential PET-MAD, first guess at the structure, which DFT may not use (68 atoms): 18 s on 4 vCPUs (Intel Xeon).", "r²SCAN+rVV10 single point, 2 runs (68 atoms, 16 k-points, spin-polarised): 11 s each on 16 vCPUs (AMD EPYC).", "r²SCAN+rVV10 relaxation, 4 runs (68 atoms): from 9 s (18 k-points, 2 steps) to 20 s (16 k-points, 12 steps) on 16 vCPUs (AMD EPYC), summing to 62 s.", "r²SCAN+rVV10 single point with band energies, 3 runs (68 atoms, 18 k-points): from 11 s (bands at 19 k-points) to 25 s (bands at 62 k-points) on 16 vCPUs (AMD EPYC), summing to 47 s.", "Together these used 36 vCPU-minutes."]}}